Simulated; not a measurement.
{"formula": "HfGaAl", "space_group": "Cmmm", "property": "electric field gradients and quadrupole couplings", "method": {"name": "r²SCAN", "program": "dft", "known_error": "In our tests on 74 crystals, 83 quadrupole couplings of various elements lay typically 10% from the measured ones, and within 25% four times in five, though small ones can be far off."}, "notes": ["The gradients are for atoms at rest. Vzz is the tensor's principal value of largest size. A coupling is the size of eQVzz/h, for the isotope's tabulated quadrupole moment Q (Stone, IAEA, INDC(NDS)-0833, 2021). A site's number counts its element's sites in the structure's order.", "Spin–orbit coupling is left out, which can move the gradients at and beside Hf. In our tests it moved some heavy elements' by next to nothing, and Bi's in Bi₂Se₃ by over half."], "caution": "Some of these results are doubtful; see the notes after them.", "structure": {"cell": {"a": 3.979, "b": 12.664, "c": 4.097}, "sites": [["Hf", "4i", 0, 0.3456, 0], ["Ga", "4j", 0, 0.1708, 0.5], ["Al", "2a", 0, 0, 0], ["Al", "2c", 0.5, 0, 0.5]], "relaxed_in": "r²SCAN", "starting_structure": "a calculated one from the Alexandria database"}, "values": {"sites": {"Hf": {"Vzz_1e21_V_per_m2": 6.33, "asymmetry": 0.67, "isotope": "177Hf", "quadrupole_coupling_size_MHz": 516, "highest_NQR_line_MHz": 105}, "Ga": {"Vzz_1e21_V_per_m2": 7.18, "asymmetry": 0.79, "isotope": "69Ga", "quadrupole_coupling_size_MHz": 29.7, "highest_NQR_line_MHz": 16.3}, "Al1": {"Vzz_1e21_V_per_m2": 3.32, "asymmetry": 0.54, "Vzz_axis": "along c", "isotope": "27Al", "quadrupole_coupling_size_MHz": 11.8, "highest_NQR_line_MHz": 3.36}, "Al2": {"Vzz_1e21_V_per_m2": 3.48, "asymmetry": 0.74, "Vzz_axis": "along a", "isotope": "27Al", "quadrupole_coupling_size_MHz": 12.3, "highest_NQR_line_MHz": 3.41}}}, "ground_state": {"method": "r²SCAN", "program": "dft", "energy_above_hull_meV_per_atom": 51, "magnetic_order": "none"}, "notes_on_the_results": {"notes": ["By Löwdin's projections, Al1's p orbital along the axis of Vzz holds 0.58 electrons, and the two across it 0.76 each on average; Al2's p orbital along the axis of Vzz holds 0.57 electrons, and the two across it 0.78 each on average. These counts move charge from anions to cations, so they compare only between sites with like neighbours, and to about 0.03 electron. In our tests such counts followed large changes of a gradient, but not always those of about 10%.", "At Hf and Ga, a coarser mesh of k-points may change the gradient by up to a quarter, or by 0.04 × 10²¹ V/m² where it is small."]}, "run_times": {"this_property": ["r²SCAN single point with electric field gradients, 2 runs (6 atoms): 10 s (1,920 k-points) and 19 s (3,822 k-points) on 16 vCPUs (AMD EPYC).", "r²SCAN single point (6 atoms, 864 k-points): 21 s on 4 vCPUs (AMD EPYC).", "Together these used 9.1 vCPU-minutes."]}}